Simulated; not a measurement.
{"formula": "Fe5Co2", "space_group": "C2/m", "property": "relaxed structure and formation energy", "method": {"name": "r²SCAN", "program": "dft", "known_error": "On magnetic metals in our tests, it missed measured formation enthalpies by 0.08 eV per atom and volumes by 2% on average. Its competing phases and elements may have used any of our builds. Put on one zero, their energies agreed within 0.13 meV per atom in nine of ten, but about one magnetic run in fifty ended in another state."}, "notes": ["A learned potential took the relaxation's first steps, and DFT finished it. No distortion of lower symmetry was looked for, except any that an order of spins or orbitals brings, so the crystal may be unstable against one.", "The hull is built from a list of measured and predicted phases of these elements, in the same method. Most of those were relaxed by a learned potential and then loosely by DFT, which in a few left the potential's cell as it was.", "In our tests the cohesive energies of 22 transition metals missed by 0.4 eV per atom on average, and a compound carries its elements' errors in proportion.", "The states at the Fermi level are averaged over about 0.1 eV.", "A label such as Fe1 counts that element's sites, in the structure's order.", "The formation energy is relative to ferromagnetic bcc Fe and ferromagnetic fcc Co (lower in r²SCAN than its usual form).", "r²SCAN puts the magnetic metals Cr, Fe and Co too low in energy beside many of their compounds, so one that has been made can seem unstable, most of all where that element is among its competing phases. In our tests, the formation energies of CoSb, Co₂P, Zr₂Co, HfCo₂, FeGe, FeSi and Cr₃Si lay about 0.1 to 0.2 eV per atom above measured ones, but those of Pt's alloys with Cr or Fe (CrPt₃, FePt, FePt₃ and Fe₃Pt) lay about as far below.", "r²SCAN can give a metal moments that are too large, or that the real one lacks, and can choose the wrong order."], "structure": {"cell": {"a": 16.36, "b": 4.006, "c": 2.465, "beta": 95.95}, "sites": [["Fe", "2a", 0, 0, 0], ["Fe", "4i", 0.1453, 0, 0.4222], ["Fe", "4i", 0.4276, 0, 0.2792], ["Co", "4i", 0.286, 0, 0.8581]], "relaxed_in": "r²SCAN", "before_relaxation": {"source": "a calculated one from the Alexandria database", "space_group": "C2/m", "cell": {"a": 16.354, "b": 4.016, "c": 2.466, "beta": 95.85}, "sites": [["Fe", "2a", 0, 0, 0], ["Fe", "4i", 0.1447, 0, 0.4291], ["Fe", "4i", 0.4279, 0, 0.281], ["Co", "4i", 0.2863, 0, 0.8539]]}}, "values": {"formation_energy_eV_per_atom": -0.089, "energy_above_hull_meV_per_atom": 58, "cohesive_energy_eV_per_atom": 4.77, "band_gap_eV": 0.0, "states_at_fermi_level_per_eV_per_atom": 0.39, "unenhanced_sommerfeld_coefficient_mJ_per_K2_per_mol_of_atoms": 0.91, "density_g_per_cm3": 8.21, "volume_Å3_per_atom": 11.48, "magnetic_order": "ferromagnetic", "kind_of_order_is_decided_in_this_method": true, "net_moment_μB_per_formula_unit": 17.13, "dimensions_of_bonding": 3, "is_polar": false, "nearest_neighbours_Å": {"Fe–Co": 2.43, "Fe–Fe": 2.46}, "neighbours": {"Fe1": "14 Fe (8 at 2.46 to 2.49 and 6 at 2.85 to 2.90 Å)", "Fe2": "6 Co (3 at 2.43 to 2.44 and 3 at 2.81 to 2.83 Å) and 8 Fe (5 at 2.47 to 2.49 and 3 at 2.83 to 2.90 Å)", "Fe3": "2 Co at 2.44 and 2.84 Å and 12 Fe (7 at 2.46 to 2.50 and 5 at 2.83 to 2.86 Å)", "Co": "8 Fe (4 at 2.43 to 2.44 and 4 at 2.81 to 2.84 Å) and 6 Co (2 at 2.46, 2 at 2.47 and 2 at 2.84 Å)"}, "lowest_mixture_of_other_formulas": [{"formula": "Fe4Co", "space_group": "I4/mmm", "share_of_atoms": 0.51, "formation_energy_eV_per_atom": -0.109, "structure_is_from": "Alexandria"}, {"formula": "Fe5Co3", "space_group": "Im-3m", "share_of_atoms": 0.49, "formation_energy_eV_per_atom": -0.182, "structure_is_from": "the Materials Project"}], "energy_above_that_mixture_meV_per_atom": 56}, "notes_on_the_results": {"notes": ["The crystal lies 58 meV per atom above another structure of this formula, one from Alexandria in space group R-3m. That structure has a formation energy of −0.146 eV per atom and 11.5 Å³ per atom, and is listed with 7 atoms in its primitive cell. On its own mesh of k-points, that structure's gap is zero in r²SCAN."]}, "run_times": {"relaxation_and_ground_state": ["The learned potential PET-OMat, first guess at the structure, which DFT may not use (7 atoms): 10 s on 4 vCPUs (AMD EPYC).", "r²SCAN single point, 2 runs (7 atoms): 9 s (112 k-points, spin-polarised) and 11 s (576 k-points, light settings) on 4 vCPUs (Intel Xeon).", "r²SCAN single point, 43 runs (spin-polarised): from 6 s (7 atoms, 576 k-points, light settings) to 34 s (14 atoms, 280 k-points, light settings) on 16 vCPUs, summing to 8.6 min.", "r²SCAN relaxation, 7 runs (spin-polarised): from 14 s (7 atoms, 528 k-points, 6 steps) to 59 s (14 atoms, 260 k-points, 6 steps) on 16 vCPUs, summing to 3.5 min.", "r²SCAN single point with band energies, 2 runs (7 atoms, 1,152 k-points, spin-polarised): 18 s (bands at 342 k-points) and 25 s (bands at 341 k-points) on 16 vCPUs (AMD EPYC).", "Together these used 3.4 vCPU-hours."]}}